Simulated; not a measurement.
{"formula": "Li2O", "space_group": "Fm-3m", "property": "relaxed structure and ground state", "method": {"name": "PBE+D3", "program": "dft", "in_general": "The crystal is relaxed with density functional theory in a plane-wave PAW code, using PBE+D3, with spin. That is PBE, a GGA functional, with the D3(BJ) correction for dispersion forces. DFT starts from a learned potential's guess (PET-MAD or PET-OMat) where that lies near the starting structure, and from the starting structure too where the guess goes far. A few collinear magnetic orders are tried wherever a moment survives, and the relaxation keeps the starting symmetry unless such an order lowers it. All this is at 0 K, for perfectly ordered crystals, without zero-point energy, spin–orbit coupling or a Hubbard U."}, "structure": {"cell": {"a": 4.524}, "sites": [["Li", "8c", 0.25, 0.25, 0.25], ["O", "4a", 0, 0, 0]], "relaxed_in": "PBE+D3", "starting_structure": "a measured one from the Crystallography Open Database", "before_relaxation": {"space_group": "Fm-3m", "cell": {"a": 4.614}, "sites": [["Li", "8c", 0.25, 0.25, 0.25], ["O", "4a", 0, 0, 0]]}}, "values": {"volume_Å3_per_atom": 7.72, "density_g_per_cm3": 2.14, "formation_energy_eV_per_atom": -1.993, "band_gap_eV": 5.11, "least_direct_gap_eV": 5.74, "magnetic_order": "none"}, "measured": ["Measured at an unlisted temperature: a = 4.614 Å (David et al., Journal of the American Chemical Society, 2007; COD 4121514). The relaxed volume is 5.7% smaller."], "notes_on_the_results": {"notes": ["Relaxed Li₂O: space group Fm-3m, 3 atoms in the primitive cell, 7.72 Å³ per atom, 2.14 g/cm³", "Neighbours: Li has 4 O at 1.96 Å [LiO₄ tetrahedron]. O has 8 Li at 1.96 Å [OLi₈ cube]. The shortest Li–Li distance is 2.26 Å.", "Formation energy: −1.993 eV per atom, from bcc Li (space group Im-3m) and O₂ molecules.", "Magnetism: no moments survive from a start with parallel spins.", "Band gap (PBE+D3): 5.11 eV, indirect, from Γ to X. The least direct gap is 5.74 eV, at Γ."]}, "run_times": {"this_calculation": ["PBE+D3 single point, 2 runs (3 atoms): 1 s (12×12×12 k-mesh) and 3 s (7×7×7 k-mesh, spin-polarised) on 4 vCPUs (Intel Xeon).", "PBE+D3 relaxation (3 atoms, 7×7×7 k-mesh, 5 steps): 2 s on 4 vCPUs (Intel Xeon).", "PBE+D3 single point with band energies, 3 runs (3 atoms, 7×7×7 k-mesh): from 1 s (bands at 18 k-points) to 2 s (bands at 6 k-points) on 4 vCPUs (Intel Xeon), summing to 5 s.", "s-dftd3, D3 dispersion energies at several volumes (3 atoms): 1 s on 4 vCPUs (AMD EPYC).", "Together these used 48 vCPU-seconds."]}}